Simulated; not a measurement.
{"formula": "Sr2RhTeO6", "space_group": "C2/m", "property": "orbital make-up of the electronic states", "method": {"name": "r²SCAN, with Löwdin's projections of the states", "program": "our DFT code", "known_error": "In our tests on 61 crystals, our DFT code and VASP agreed within 0.05 eV on a centre and 1 point on a share nine times in ten, but another choice of orbitals often changes a share by 10 to 60% of itself, and typically moves a centre by 0.1 eV, or by 0.3 for an early metal's d and 0.7 for a metal's p."}, "notes": ["Our DFT code projects the states on free atoms' orbitals, made orthogonal by Löwdin's method, and our own script averages over energy, so counts and shares are approximate.", "A shell's centre is the mean energy of the middle 80% of its filled states, over all its element's atoms, and its marks are the means around their 10% and 90% points. Its count includes its share of the bonds, so a formally empty shell has one too.", "What a shell has below the lowest energy that is counted, as in the 2s bands of N, O and F, is left out, so its count can be short.", "Energies are from the valence-band top, and states are counted down to −12 eV, or −17 for Te 5s. A shell may have gaps between its marks, so its centre is a mean and needn't be a level. Weight in a distant band can pull a mark far out, and the centre too.", "The shares of the highest filled and the lowest empty state are means over any states that are degenerate with them. Those within 0.3 eV can differ, since a flatter band nearby can outweigh that state.", "The rest of the states lies in shells that aren't named, such as most elements' outer s, or in no orbital, as between the atoms. Most metals' empty p shells aren't projected on, so their neighbours' counts and shares take in part of that weight.", "The empty d shell of Sr is projected on for the shares, and not for the counts.", "The d shell of Sr is wide enough to take in part of the neighbours' states, so its weight in the filled states can be too high.", "These states are calculated without spin–orbit coupling, which would split Te 5p.", "The remaining notes are on the crystal's structure and ground state.", "The magnetic orders were compared without spin–orbit coupling, which is strong on Rh, and can change which is lowest.", "r²SCAN can choose the wrong magnetic order, or give one to a crystal that really has none."], "caution": "The crystal's structure or ground state is in some doubt; see the notes after the results.", "structure": {"cell": {"a": 10.849, "b": 5.404, "c": 4.955, "beta": 108.2}, "sites": [["Sr", "4i", 0.2284, 0, 0.7164], ["Rh", "2a", 0, 0, 0], ["Te", "2d", 0, 0.5, 0.5], ["O", "4i", 0.3293, 0, 0.2347], ["O", "8j", 0.0722, 0.25, 0.3024]], "relaxed_in": "r²SCAN", "starting_structure": "a calculated one from the Alexandria database"}, "values": {"filled_shells": {"Rh 4d": {"electrons_per_atom": 7.6, "centre_eV": -1.82, "lower_mark_eV": -5.8, "upper_mark_eV": -0.2}, "Te 5s": {"electrons_per_atom": 0.8, "centre_eV": -10.77, "lower_mark_eV": -11.5, "upper_mark_eV": -6.8}, "Te 5p": {"electrons_per_atom": 1.3, "centre_eV": -6.75, "lower_mark_eV": -7.7, "upper_mark_eV": -4.3}, "O 2p": {"electrons_per_atom": 5.1, "centre_eV": -3.83, "lower_mark_eV": -6.8, "upper_mark_eV": -2.0}}, "shares_within_0.3_eV_of_the_valence_band_top_percent": {"Rh 4d": 73, "O 2p": 21, "Sr 4d": 2, "Te 5p": 1, "the rest": 3}, "shares_within_0.3_eV_of_the_conduction_band_bottom_percent": {"Rh 4d": 72, "O 2p": 24, "Sr 4d": 1, "the rest": 2}, "shares_of_the_highest_filled_state_percent": {"Rh 4d": 71, "O 2p": 23, "Sr 4d": 1, "the rest": 4}, "shares_of_the_lowest_empty_state_percent": {"Rh 4d": 74, "O 2p": 22, "Sr 4d": 2, "Te 5p": 1, "the rest": 2}}, "ground_state": {"method": "r²SCAN", "program": "our DFT code", "energy_above_hull_meV_per_atom": 87, "magnetic_order": "antiferromagnetic"}, "notes_on_the_results": {"notes": ["The remaining notes are on the crystal's structure and ground state.", "Without a U, the gap in r²SCAN of a compound with moments on an open d shell can be several times too narrow."]}, "run_times": {"this_property": ["Our DFT code, r²SCAN single point with density of states, 2 runs (20 atoms, 100 k-points, 720-point k-mesh for the density of states, spin-polarised): 2.6 to 3.9 min each on 16 vCPUs.", "Of these, the runs added for the analysis of the shells (methods run: r²SCAN) used 63 vCPU-minutes.", "Of these, the runs added for the analysis of the band edges (methods run: r²SCAN) used 42 vCPU-minutes.", "A calculation may also rest on runs that weren't added for it."]}}